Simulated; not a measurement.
{"formula": "La2Ir2Sn", "space_group": "Immm", "property": "Mössbauer parameters", "of": {"nucleus": "193Ir"}, "method": {"name": "r²SCAN", "program": "dft", "known_error": "These runs use's own PAW data, which differ from the ground state's."}, "notes": ["Spin–orbit coupling is left out, which can move the gradients at and beside Ir and Sn. In our tests it moved some heavy elements' by next to nothing, and Bi's in Bi₂Se₃ by over half."], "structure": {"cell": {"a": 4.47, "b": 5.961, "c": 8.933}, "sites": [["La", "4i", 0, 0, 0.2925], ["Ir", "4g", 0, 0.2835, 0], ["Sn", "2b", 0, 0.5, 0.5]], "relaxed_in": "r²SCAN", "starting_structure": "a guess, made by putting other elements into a known structure and scaling its cell"}, "values": {"sites": {"Ir": {"isomer_shift_mm_per_s": 1.29, "quadrupole_splitting_mm_per_s": 4.23, "Vzz_1e21_V_per_m2": 25.3, "asymmetry": 0.72, "Vzz_axis": "along c"}}}, "ground_state": {"method": "r²SCAN", "program": "dft", "energy_above_hull_meV_per_atom": 58, "magnetic_order": "none"}, "notes_on_the_results": {"notes": ["The parameters are for atoms at rest. Velocities are for the γ ray of 73 keV. The splitting has the sign of eQVzz, for the ground level's tabulated quadrupole moment Q of +751 mb (Stone, IAEA, INDC(NDS)-0833, 2021).", "By Löwdin's projections in the DFT code, Ir's d orbitals hold 8.11 electrons, and dxy + dx²−y² − (dxz + dyz)/2 − dz² is −0.16, with z along the axis of Vzz. These counts move charge from anions to cations, so they compare only between sites with like neighbours, and to about 0.03 electron. A positive imbalance makes Vzz more positive, but uneven p orbitals, which aren't counted, often outweigh it.", "The isomer shift is against Ir metal, from the density at the nucleus by a straight line that is fitted to the measured shifts of 7 sites. So few sites make the known error itself unsure, and five of them are complex ions, which we calculated in salts of our own choice.", "The remaining notes are on the crystal's structure and ground state.", "The crystal lies 58 meV per atom above another structure of this formula, one from OQMD in space group C2/c."]}, "run_times": {"this_property": ["r²SCAN single point with electric field gradients (5 atoms, 3,456 k-points): 2.4 min on 4 vCPUs (Intel Xeon).", "r²SCAN single point with electric field gradients on a coarser k-mesh as a check (5 atoms, 1,600 k-points): 24 s on 4 vCPUs (Intel Xeon).", "r²SCAN single point (5 atoms, 756 k-points): 19 s on 4 vCPUs (Intel Xeon).", "Together these used 12 vCPU-minutes."]}}